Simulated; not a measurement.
{"formula": "RbZnBe3F9", "space_group": "P-6c2", "property": "point defect", "of": {"defect": "interstitial Zn"}, "method": {"name": "HSE06 supercell at one k-point, with the atoms held where r²SCAN left them after a search in PBEsol, and corrected for its size", "program": "VASP 6.6.1, with our DFT code for the band gap and the permittivities, and pydefect 0.10.1 for the correction"}, "notes": ["Charges from +2 to 0 were calculated, in a supercell of 84 atoms whose images lie 9.7 Å apart. There, at one mean-value k-point, away from Γ, VASP relaxed seven defect structures with PBEsol, and then, with r²SCAN, the best at each charge that the defect held. A relaxation stops, often at its first step in the second functional, once it is predicted to gain under 4 meV more in the first or 8 meV in the second, and that gain is counted. One that runs out of steps may have up to 50 meV left. The size correction (after Kumagai and Oba) uses a static permittivity of 4.3 to 5.1 by axis.", "Only its likeliest places were calculated, so a lower one may have been missed. Only the nearest neighbours are listed, so longer bonds may be left out.", "The remaining notes are on the crystal's structure and ground state.", "The gap of a halide in r²SCAN is typically 25 to 35% too narrow, by our tests."], "caution": "Some of these results are doubtful; see the notes after them.", "values": {"host_band_gap_eV": 8.8, "stable_charges": [2, 0], "further_charges_may_be_stable": true, "transition_levels": [{"charges": "+2/0", "above_valence_band_eV": 4.81, "below_conduction_band_eV": 3.99}]}, "structure": {"cell": {"a": 6.675, "c": 9.674}, "sites": [["Rb", "2a", 0, 0, 0], ["Zn", "2c", "1/3", "2/3", 0], ["Be", "6k", 0.4561, 0.0559, 0.25], ["F", "6k", 0.4249, 0.2766, 0.25], ["F", "12l", 0.0817, 0.4213, 0.1192]], "relaxed_in": "r²SCAN", "starting_structure": "a calculated one from the Materials Project"}, "ground_state": {"method": "r²SCAN", "program": "our DFT code", "energy_above_hull_meV_per_atom": 0, "magnetic_order": "none"}, "notes_on_the_results": {"notes": ["VASP then ran HSE06 on three of the defect's structures and on the perfect cell, with the atoms held. Those are the states that were stable in r²SCAN or might become so, and the hybrid hasn't tested any other charge. The valence-band top is the perfect cell's highest level, moved by r²SCAN's step from its k-point to the true top, and the gap of 8.8 eV is HSE06's by our DFT code.", "As the Fermi level rises through the gap, the defect's charge goes from +2 to 0. (+2/0) lies 4.81 eV above the valence-band top and 3.99 eV below the conduction-band bottom. It takes more than one electron at once, but there the charge +1 lies 0.02 eV higher, so near that a negative U isn't shown. No negative state was found to be stable in the gap.", "Counting from the valence-band top, the study from r²SCAN's energies, in the same gap, has (+2/0) at 4.79 eV.", "At a charge of +2, it has 6 F at 2.10 Å, and 12 F atoms have moved 0.6 to 0.8 Å off their sites. At a charge of 0, it has 12 F at 2.85 to 2.96 Å and 6 Be at 3.03 Å.", "No run was made at a negative charge, since the search stops where PBEsol shows no level of the defect's own for more electrons, so such a state isn't ruled out.", "HSE06 often makes so wide a gap too narrow, by a few tenths of an eV or, in the widest, by over 2 eV, so levels may lie further from one edge or both than is given, and one just inside the true gap may be missed."], "on_the_method": {"known_error": "This sort of defect wasn't checked systematically, but donors' levels deeper than 0.1 eV were 0.3 eV from measured ones on average, and anion vacancies' 0.5 eV."}}, "run_times": {"this_property": ["Our DFT code, r²SCAN single point (28 atoms, 48 k-points): 18 s on 4 vCPUs (Intel Xeon).", "Our DFT code, HSE06 single point with band energies (28 atoms, 18 k-points, bands at 1 k-point): 59 s on 16 vCPUs (Intel Xeon).", "Our DFT code, r²SCAN single point with band energies (28 atoms, 75 k-points, bands at 4 k-points): 26 s on 4 vCPUs (Intel Xeon).", "Our DFT code, r²SCAN DFPT Γ-point phonons, permittivity and Born charges with their ground state (28 atoms, 48 k-points, further k-points of its own for the field's response): 1.8 min on 16 vCPUs (Intel Xeon).", "pydefect, finite-size charge corrections, 9 runs: 2 to 4 s each on 4 vCPUs, summing to 25 s.", "Its runs, timed or not, include those on the perfect crystal, and the semilocal search for the defect's structures."]}}